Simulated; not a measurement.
{"formula": "C13H9NO2", "space_group": "P2_1", "property": "refractive index and optical absorption", "method": {"name": "r²SCAN+rVV10 by independent particles, moved to HSE06's gap, without excitons, local fields, phonons or spin–orbit coupling", "program": "dft", "known_error": "In our tests on three crystals of molecules or rare-gas atoms the refractive index was 6 to 9% too high, partly because their relaxed cells are denser than the measured ones."}, "notes": ["Local fields, which are strong in a molecule or a molecular ion, would lower the index most along its bonds, and can halve the birefringence, though they hardly changed a carbonate's.", "The onsets rest on HSE06's gap, which is too narrow in such crystals, and leave out excitons, which lower a real edge and so take back much of that error, or reverse it. In our two tests, that gap lay 0.3 and 0.4 eV above the measured edge of absorption.", "Coordinates of k are in the reciprocal axes of the conventional cell.", "The remaining notes are on the crystal's structure and ground state.", "In a crystal of molecules, the gap in r²SCAN+rVV10 was typically 35 to 45% narrower than by G₀W₀ in our tests."], "structure": {"cell": {"a": 7.941, "b": 4.698, "c": 12.836, "beta": 103.03}, "sites": [["C", "2a", 0.0289, 0, 0.1858], ["C", "2a", 0.0109, 0.7187, 0.891], ["C", "2a", 0.0795, 0.5828, 0.3431], ["C", "2a", 0.0972, 0.3808, 0.4243], ["C", "2a", 0.105, 0.4082, 0.7668], ["C", "2a", 0.1737, 0.8304, 0.921], ["C", "2a", 0.1979, 0.8726, 0.2145], ["C", "2a", 0.2176, 0.6507, 0.2965], ["C", "2a", 0.2536, 0.241, 0.4575], ["C", "2a", 0.2711, 0.5157, 0.7961], ["C", "2a", 0.3084, 0.7266, 0.8752], ["C", "2a", 0.3736, 0.5038, 0.3308], ["C", "2a", 0.3918, 0.2996, 0.4099], ["H", "2a", 0.0123, 0.8329, 0.5414], ["H", "2a", 0.0916, 0.2992, 0.0737], ["H", "2a", 0.2038, 0.9934, 0.9819], ["H", "2a", 0.2684, 0.0839, 0.5207], ["H", "2a", 0.372, 0.4357, 0.7595], ["H", "2a", 0.4336, 0.2542, 0.1235], ["H", "2a", 0.4786, 0.5544, 0.2927], ["H", "2a", 0.4893, 1.0096, 0.9536], ["H", "2a", 0.5121, 0.1842, 0.4354], ["O", "2a", 0.0783, 0.2075, 0.6878], ["O", "2a", 0.3199, 0.9409, 0.1738], ["N", "2a", 0.4715, 0.8264, 0.911]], "relaxed_in": "r²SCAN+rVV10", "starting_structure": "a measured one from the Crystallography Open Database"}, "values": {"refractive_index_at_long_wavelengths": 1.95, "electronic_permittivity": 3.81, "refractive_index_at_589_nm": 2.09, "refractive_index_at_589_nm_by_polarisation": {"along c": 1.89, "along b": 1.97, "perpendicular to the bc plane": 2.37}, "birefringence_at_long_wavelengths": 0.355, "birefringence_at_589_nm": 0.485, "abbe_number": 7.5, "onset_of_direct_absorption_at_1_per_μm_eV": 3.16, "onset_above_band_gap_eV": 0.01, "onset_of_direct_absorption_at_10_per_μm_eV": 3.17, "direct_absorption_at_589_nm_per_μm": 0, "efficiency_of_an_ideal_solar_cell_0.5_μm_thick_by_direct_absorption_percent": 3.1}, "ground_state": {"method": "r²SCAN+rVV10", "program": "dft", "energy_above_hull_meV_per_atom": 192, "magnetic_order": "none"}, "notes_on_the_results": {"notes": ["Every transition is moved up by 0.67 eV, which makes the least direct gap 3.16 eV, as in HSE06. That is also its band gap, to within 0.02 eV.", "The transition across r²SCAN+rVV10's least direct gap, at a point near k = (0, 0.45, 0), is allowed: its Kane energy 2|p|²/m is 1.16 eV, as a mean over polarisations. That is summed over the 2 transitions within about 0.03 eV of the lowest. Another strong transition lies only 0.06 eV higher, and isn't counted.", "Some polarisation reaches 1 per μm at 3.16 eV, and at 3.29 eV all of them do, a spread of 0.13 eV. The first polarisation lies at 27° from a and the last at 16° from c, 89° apart.", "Up to 10 eV, the mean ε₂, smoothed by 0.1 eV, has 5 peaks, of which the lowest in energy and the most prominent are 5.4 at 3.5 eV, 6.8 at 5.1 eV, 3.2 at 6.6 eV and 1.1 at 7.8 eV.", "Sunlight (AM1.5G) offers 1.2 mA/cm² above the band gap of 3.15 eV, of which a film 500 nm thick on a mirror, with no reflection at its front, absorbs 1.2. With only the radiative loss of a perfect absorber with that gap, a film's efficiency would be 3.1%.", "The remaining notes are on the crystal's structure and ground state.", "Its volume ends 6% smaller than in the measured structure from which it began. The calculation leaves out thermal and zero-point expansion."]}, "run_times": {"this_property": ["HSE06 single point with band energies (50 atoms, 30 k-points, bands at 8 k-points): 27 s on 32 vCPUs (AMD EPYC).", "r²SCAN+rVV10 single point with independent-particle optics (50 atoms, 36 k-points, 18-point k-mesh for the optics, 195 bands, k·p interpolation between the k-points): 28 s on 16 vCPUs (AMD EPYC).", "r²SCAN+rVV10 single point with independent-particle optics (50 atoms, 36 k-points, 1 k-point for the optics, 64 empty bands): 30 s on 16 vCPUs (Intel Xeon).", "Together these used 30 vCPU-minutes."]}}